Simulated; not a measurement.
{"reaction": "Sn(OMe)4 → SnH(OMe)3 + HCHO", "what": "β-Hydride elimination from OMe in tetramethoxotin, in the gas", "ligands": {"OMe": "methoxo"}, "about": "Each species is calculated as one uncharged molecule in vacuum, in its lowest form found, whatever its form in a real solid, liquid or vapour. Molecules are chosen to fill series, and some have never been made.", "series": ["β-Hydride elimination from OMe in M(OMe)4, in the gas", "β-Hydride elimination from X in SnX4, in the gas", "β-Hydride elimination from OMe in Sn(OMe)Z3, in the gas"], "method": {"program": "The DFT code, in Gaussian basis sets, with all electrons and scalar relativity (X2C).", "structures": "Shapes, conformers and spins were searched with the learned potential OrbMol-v2. The lowest few of each spin were then relaxed in PBE0-D3(BJ), which also gave the harmonic vibrations. That used x2c-TZVPPall on C and H, and the energies' basis on other atoms.", "energies": "Single points on those structures, each with a search for lower electronic states, in x2c-TZVPPall (quadruple zeta from K on) with added diffuse functions, and with no counterpoise correction. Open shells are unrestricted, and so is a singlet where that lowers it. Each species has the spin that is lowest in ωB97M-V, which is the main method. ωB97M(2) is a double hybrid.", "CCSD(T)": "On restricted Hartree–Fock orbitals, in x2c-TZVPPall, plus MP2's change on going to x2c-QZVPPall with added diffuse functions. Hf to Hg instead have cc-pwCVTZ-PP and cc-pwCVQZ-PP, with core potentials. The valence is correlated, with any shells just under it, and the rest is frozen. It isn't extrapolated to a complete basis.", "thermal_terms": "An ideal gas at 1 bar, of rigid rotors with PBE0-D3(BJ)'s unscaled harmonic vibrations. The entropy of modes under about 100 cm⁻¹ is damped by Grimme's formula. Only one conformer counts, so entropies and free energies of floppy molecules are rough. All the methods share these terms, and the spin–orbit shift.", "charges_and_bond_orders": "Intrinsic charges and spin populations come from the DFT code's own form of intrinsic atomic orbitals, and bond orders are Wiberg–Mayer indices in similar orbitals.", "spin_orbit_coupling": "Its shift is that of self-consistent two-component PBE0, in a triple-zeta basis with spin–orbit core potentials on heavy atoms. A light degenerate radical has its first-order lowering instead, and a free F, Cl or Br atom has its hydride's shift plus that lowering (an atom's from the DFT code's built-in PBE atom)."}, "check_against_measurements": "This kind of step is unchecked, as the check had no such case. On 16 measured enthalpies of reductive elimination (of H2, CH4, SiH4 or a halogen, mostly from groups 13 and 14), ωB97M-V is off by a mean of 11 kJ/mol (3.7%), and passes the marks that were set beforehand.", "check_of_the_search": "Of 139 random reactions that were searched again, with 2.5 times the effort and other random starts, 0 of 263 species and 2 of 32 saddles came out over 4 kJ/mol lower. The largest fall in a barrier was 41 kJ/mol (13%). The reaction enthalpies moved by a mean of 0.1 kJ/mol (0.04%). That leaves out 1 whose repeat hadn't ended.", "products_less_reactants": {"enthalpy_at_298_K_kJ_per_mol": {"ωB97M-V": 99.4, "PBE0-D3(BJ)": 107.4, "r²SCAN-D4": 110.1, "ωB97M(2)": 102.6, "CCSD(T)": 101.4}, "agreement": "The 5 values agree on its sign. They span 11 kJ/mol, or 11% of ωB97M-V's.", "its_parts_kJ_per_mol": {"ωB97M-V electronic energy": 120.2, "spin–orbit shift": -0.2, "PBE0-D3(BJ) zero-point energy": -21.5, "heating to 298 K": 0.9}, "PBE0-D3(BJ)_entropy_at_298_K_J_per_mol_K": 160, "ωB97M-V_Gibbs_energy_at_1_bar_kJ_per_mol": {"298 K": 52, "500 K": 17, "700 K": -19}, "D3(BJ)_dispersion's_part_of_PBE0's_value_kJ_per_mol": 5.2}, "barrier": {"path": "One step, in the reactant's spin, in which a hydrogen moves from the ligand's β carbon to the centre, through a four-membered ring. No other mechanism was searched, and one may be faster.", "search": "It's the lowest found in 40 tries with the learned potential OrbMol-v2, refined in PBE0-D3(BJ). Only the potential's own saddle, which lies close by, was followed downhill to both sides.", "check_against_measurements": "This reaction counts as unchecked, as the check had too few cases like it. A check on 9 measured activation energies (of β-hydride elimination from alkyls of B, Al and Ga, and of the decay of SiH4, Si2H6 and GeH4) missed its marks, as only 5 gave a saddle in PBE0. With ωB97M-V added for such saddles, 9 of the same cases give one, and ωB97M-V is off by a mean of 10 kJ/mol (6.3%), and most on Si2H6, whose saddle lies under its products. Its changes between like molecules are 83% off, and too few are clear for a verdict.", "from_the_separate_reactants_to_the_saddle_without_tunnelling": {"enthalpy_at_298_K_kJ_per_mol": {"ωB97M-V": 206.7, "PBE0-D3(BJ)": 199.0, "r²SCAN-D4": 187.6, "ωB97M(2)": 210.7, "CCSD(T)": 211.6}, "agreement": "The 5 values agree on its sign. They span 24 kJ/mol, or 12% of ωB97M-V's.", "its_parts_kJ_per_mol": {"ωB97M-V electronic energy": 224.3, "spin–orbit shift": 0.0, "PBE0-D3(BJ) zero-point energy": -15.3, "heating to 298 K": -2.3}, "PBE0-D3(BJ)_entropy_at_298_K_J_per_mol_K": -15, "ωB97M-V_Gibbs_energy_at_1_bar_kJ_per_mol": {"298 K": 211, "500 K": 212, "700 K": 213}, "D3(BJ)_dispersion's_part_of_PBE0's_value_kJ_per_mol": -3.2}, "saddle_in_PBE0-D3(BJ)": {"imaginary_wavenumber_cm⁻¹": 620, "breaking": [{"bond": "C–H", "length_Å": 1.532, "order": 0.38}, {"bond": "Sn–O", "length_Å": 2.331, "order": 0.22}], "forming": [{"bond": "Sn–H", "length_Å": 1.846, "order": 0.41}], "moving_hydrogen's_intrinsic_charge_e": -0.12, "centre's_intrinsic_charge_e": 1.76, "atoms_Å": "Sn 0.000 0.000 0.000; C -1.027 -0.183 2.777; O -0.086 -0.644 1.829; H -0.715 -0.564 3.752; H -1.071 0.907 2.819; H -2.031 -0.565 2.565; C -2.799 0.604 -0.775; O -1.568 0.015 -1.144; H -3.303 0.027 0.009; H -2.676 1.631 -0.426; H -3.435 0.603 -1.663; C 0.675 -2.673 -0.977; O 1.135 -1.342 -0.870; H 0.507 -3.131 0.004; H 1.448 -3.249 -1.493; H -0.249 -2.744 -1.561; C 0.522 2.492 0.312; O -0.607 2.118 0.763; H 1.259 1.310 -0.325; H 0.585 3.071 -0.622; H 1.362 2.678 1.001"}}, "rates": {"method": "Transition-state theory for this one path, with no tunnelling or recrossing. It's capped where the step or its reverse would outrun the collisions of hard spheres 5 Å across. It's the forward rate alone, in the high-pressure limit, so a small molecule at a reactor's pressure can be far slower, and a surface far faster. The rates aren't checked against measurements, and an error of 10 kJ/mol changes one 8-fold at 300 °C. The methods share their entropies, whose error can be tenfold too, and isn't in the spread.", "200 °C": {"log10_of_the_rate_per_s": {"ωB97M-V": -10.4, "PBE0-D3(BJ)": -9.6, "r²SCAN-D4": -8.3, "ωB97M(2)": -10.9, "CCSD(T)": -10.9}, "spread_across_methods_in_powers_of_ten": 2.6, "in_ωB97M-V": {"set_by": "the saddle", "ΔH_kJ_per_mol": 206, "log10_of_the_prefactor_of_exp(−ΔH/RT)_per_s": 12.4}}, "300 °C": {"log10_of_the_rate_per_s": {"ωB97M-V": -6.3, "PBE0-D3(BJ)": -5.6, "r²SCAN-D4": -4.5, "ωB97M(2)": -6.6, "CCSD(T)": -6.7}, "spread_across_methods_in_powers_of_ten": 2.2, "in_ωB97M-V": {"set_by": "the saddle", "ΔH_kJ_per_mol": 206, "log10_of_the_prefactor_of_exp(−ΔH/RT)_per_s": 12.5}}, "400 °C": {"log10_of_the_rate_per_s": {"ωB97M-V": -3.3, "PBE0-D3(BJ)": -2.7, "r²SCAN-D4": -1.9, "ωB97M(2)": -3.7, "CCSD(T)": -3.7}, "spread_across_methods_in_powers_of_ten": 1.9, "in_ωB97M-V": {"set_by": "the saddle", "ΔH_kJ_per_mol": 206, "log10_of_the_prefactor_of_exp(−ΔH/RT)_per_s": 12.7}}}, "species": [{"species": "Sn(OMe)4", "name": "tetramethoxotin", "formula": "C4H12O4Sn", "spin": "singlet", "starts_relaxed": {"by the learned potential": 32, "by DFT, until clearly higher": 3}, "in_PBE0-D3(BJ)": {"bonds_to_the_centre": [{"ligand": "OMe", "count": 4, "distances_Å": {"Sn–O": 1.945}, "bond_order": 0.73, "relaxed_force_constant_N_per_m": 335, "ligand's_intrinsic_charge_e": -0.47}], "angles_degrees": {"O–Sn–O": [106, 107, 116]}, "centre's_charge_e": {"intrinsic": 1.86, "Bader": 2.47}, "dipole_moment_D": 0.05, "highest_filled_level_eV": -7.98, "orbital_gap_eV": 6.52, "zero_point_energy_kJ_per_mol": 436.4, "entropy_at_298_K_J_per_mol_K": 518, "strongest_harmonic_infrared_bands_[cm⁻¹,km/mol]": [[582, 151], [1099, 891], [3011, 308], [3076, 120], [3103, 100]], "atoms_Å": "Sn 0.000 0.000 0.000; C -1.207 -0.111 2.669; O -0.446 -0.816 1.708; H -1.208 -0.703 3.587; H -0.783 0.872 2.894; H -2.246 0.023 2.348; C -1.824 -1.088 -2.020; O -1.445 0.068 -1.300; H -0.976 -1.560 -2.526; H -2.300 -1.834 -1.373; H -2.549 -0.782 -2.777; C 2.430 -1.641 0.018; O 1.400 -1.098 -0.785; H 3.112 -0.867 0.385; H 3.003 -2.332 -0.605; H 2.038 -2.195 0.876; C 0.549 2.802 -0.664; O 0.484 1.846 0.376; H 1.408 2.630 -1.322; H -0.359 2.816 -1.274; H 0.667 3.785 -0.201"}}, {"species": "SnH(OMe)3", "name": "hydridotrimethoxotin", "formula": "C3H10O3Sn", "spin": "singlet", "starts_relaxed": {"by the learned potential": 32, "by DFT, until clearly higher": 3}, "in_PBE0-D3(BJ)": {"bonds_to_the_centre": [{"ligand": "H", "count": 1, "distances_Å": {"Sn–H": 1.692}, "bond_order": 0.89, "relaxed_force_constant_N_per_m": 234, "ligand's_intrinsic_charge_e": -0.13}, {"ligand": "OMe", "count": 1, "distances_Å": {"Sn–O": 1.946}, "bond_order": 0.75, "relaxed_force_constant_N_per_m": 339, "ligand's_intrinsic_charge_e": -0.47}, {"ligand": "OMe", "count": 2, "distances_Å": {"Sn–O": 1.958}, "bond_order": 0.7, "relaxed_force_constant_N_per_m": 320, "ligand's_intrinsic_charge_e": -0.49}], "angles_degrees": {"H–Sn–O": [108, 111, 117], "O–Sn–O": [103, 106, 112]}, "centre's_charge_e": {"intrinsic": 1.59, "Bader": 2.2}, "dipole_moment_D": 1.01, "highest_filled_level_eV": -7.76, "orbital_gap_eV": 6.97, "zero_point_energy_kJ_per_mol": 344.9, "entropy_at_298_K_J_per_mol_K": 460, "strongest_harmonic_infrared_bands_[cm⁻¹,km/mol]": [[522, 93], [564, 95], [1105, 360], [1123, 202], [2996, 134]], "atoms_Å": "Sn 0.000 0.000 0.000; H -1.010 1.181 -0.670; C -0.377 -2.817 0.742; O -1.018 -1.584 0.492; H 0.393 -3.047 -0.001; H 0.084 -2.838 1.736; H -1.136 -3.603 0.704; C 2.547 0.036 -1.467; O 1.411 -0.731 -1.144; H 3.286 -0.627 -1.923; H 3.007 0.501 -0.588; H 2.316 0.829 -2.190; C 1.762 -0.019 2.345; O 0.923 0.778 1.541; H 1.187 -0.699 2.984; H 2.467 -0.619 1.756; H 2.343 0.642 2.992"}}, {"species": "HCHO", "name": "formaldehyde", "formula": "CH2O", "smiles": "C=O", "spin": "singlet"}], "run_times": ["search over shapes, conformers and spins, with the learned potential OrbMol-v2, 3 runs (4 to 21 atoms): 12 to 147 s each on 4 vCPUs (AMD EPYC, Intel Xeon).", "PBE0-D3(BJ) relaxations and vibrations, in the DFT code, 2 runs (17 to 21 atoms): 282 to 395 s each on 8 vCPUs (AMD EPYC).", "single points in four functionals, with PBE0's charges and bond orders, in the DFT code, 3 runs (17 to 21 atoms): 117 to 178 s each on 8 vCPUs (AMD EPYC).", "PBE0-D3(BJ) relaxations and vibrations, in the DFT code (4 atoms): 8 s on 4 vCPUs (AMD EPYC).", "single points in four functionals, with PBE0's charges and bond orders, in the DFT code (4 atoms): 11 s on 4 vCPUs (AMD EPYC).", "PBE0 single points without and with spin–orbit coupling, in the DFT code, 2 runs (21 atoms): 16 to 17 s each on 8 vCPUs (AMD EPYC).", "CCSD(T) in a triple-zeta basis, and MP2 in a quadruple-zeta one, in the DFT code, 2 runs (21 atoms): 429 to 685 s each on 32 vCPUs (AMD EPYC).", "PBE0 single points without and with spin–orbit coupling, in the DFT code, 2 runs (4 to 17 atoms): 3 to 20 s each on 4 vCPUs (AMD EPYC).", "CCSD(T) in a triple-zeta basis, and MP2 in a quadruple-zeta one, in the DFT code (17 atoms): 247 s on 16 vCPUs (AMD EPYC).", "CCSD(T) in a triple-zeta basis, and MP2 in a quadruple-zeta one, in the DFT code (4 atoms): 4 s on 4 vCPUs (AMD EPYC).", "search for the saddle point, with the learned potential OrbMol-v2 (21 atoms): 753 s on 4 vCPUs (AMD EPYC).", "PBE0-D3(BJ) saddle search and vibrations, in the DFT code (21 atoms): 155 s on 8 vCPUs (AMD EPYC)."]}